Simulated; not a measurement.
{"formula": "Mg6Ir2Zn", "space_group": "P4_2/mnm", "property": "Bader charges", "method": {"name": "r²SCAN, with Bader's analysis of the density", "program": "our DFT code", "known_error": "In our tests on over 100 crystals, our DFT code's and VASP's mean charges of an element differed by 0.01 e in the median, and by about 0.3 e at most, in perchlorates, where our DFT code's match a calculation with all the electrons."}, "notes": ["Sites are numbered by element in the order of the structure's list, and are given only where an element's atoms differ by 0.05 e or more.", "A Bader charge is not an oxidation state: in a salt it's usually smaller, and in an alloy it also counts how the atoms share the space.", "Our own script averages the atoms' charges, and gives any maximum of the density on a bond between two like atoms of a non-metal or metalloid to those atoms.", "Electrons between the atoms, as in an electride, count as an atom's unless the density has a maximum there.", "The values leave out spin–orbit coupling."], "structure": {"cell": {"a": 8.445, "c": 4.245}, "sites": [["Mg", "4f", 0.3529, 0.3529, 0], ["Mg", "8i", 0.016, 0.3155, 0], ["Ir", "4g", 0.3189, 0.6811, 0], ["Zn", "2a", 0, 0, 0]], "relaxed_in": "r²SCAN", "starting_structure": "a calculated one from the Alexandria database"}, "values": {"mean_charges_e": {"Mg": 1.5, "Ir": -4.12, "Zn": -0.75}, "charges_of_unlike_sites_e": {"Mg1": 1.54, "Mg2": 1.48}, "mean_basin_volumes_Å3": {"Mg": 6.4, "Ir": 46.3, "Zn": 20.3}}, "ground_state": {"method": "r²SCAN", "program": "our DFT code", "energy_above_hull_meV_per_atom": 80, "magnetic_order": "none"}, "run_times": {"this_property": ["Our DFT code, r²SCAN single point with Bader charges (18 atoms, 300 k-points): 49 s on 4 vCPUs (Intel Xeon)."]}}